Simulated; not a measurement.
{"material": "amorphous SiO₂/largely crystalline HfO₂ with an oxide layer of 75% Nb and 25% Ta", "family": "dipole layers between amorphous silica and largely crystalline hafnia", "design": {"dopant": "Ta", "codopant": "Nb", "share": 75}, "added_cations_1e14_per_cm2": {"Nb": 5.44, "Ta": 1.81}, "method": "Learned potentials made this structure. NEP89 quenched the two films, and PET-MAD relaxed them, and then, with every mass set to 25 u, melted the middle of the stack at 5000 K, held it at 3200 K for 4.5 ps, cooled it to 1400 K in 9 ps and then to 100 K, and relaxed it. r²SCAN at 500 eV (PAW, Γ point, dipole correction) then relaxed it for up to 12 steps, towards 0.12 eV/Å. Atoms tagged 0 stayed where the potentials put them, and those tagged 2 moved as one body. The undoped stacks' and crystalline oxides' values were calculated beforehand in the DFT code, with the same PAW files. A threshold shift is the vacuum step of a blank, which is the same stack with a layer of HfO₂, less this stack's.", "check_against_measurements": "This method missed its check: for six elements, differences between mean shifts were 0.32 V off, where 0.25 was allowed and predicting no change gives 0.44. That supports a large change's direction, and not its size. The other quantities are unchecked. No measured shift was compared for Nb.", "limits": "There is no silicon channel, gate metal or fixed charge, and the layer was put at the interface by hand. The potentials have no explicit long-range electrostatics. PET-MAD's energies favour large dipoles more than r²SCAN's do, so it probably exaggerates differences between layers. The slab's free faces can set its gap. The melt's height is fixed by an assumed volume for each oxide, which the added thickness mostly repeats.", "note": "This is one small glass. Its step scatters from glass to glass by 0.6 to 1.2 V, depending on the layer, so only the mean of many is a prediction. A state's shares are as the DFT code divides it among the atoms, and another division would give other shares.", "zero_of_the_shifts": "The blank only adds HfO₂ to HfO₂, which should shift nothing, yet its vacuum step lies 0.26 ± 0.05 V from that of the stack with no layer, for an unknown cause. So the zero of these shifts is unsure by about that much, and those from the blank were mostly more negative than the measured ones.", "threshold_shift_of_all_cells_V": {"mean": -0.292, "standard_error": 0.065, "cells": 128, "mean_from_the_stack_with_no_layer": -0.027}, "r2SCAN": {"vacuum_step_hafnia_less_silica_eV": -1.307, "slab_gap_eV": 3.351, "highest_filled_state_shares": {"O": 0.95, "Si": 0.0, "Hf": 0.04, "Nb": 0.0, "Ta": 0.0}, "lowest_empty_state_shares": {"O": 0.34, "Si": 0.01, "Hf": 0.02, "Nb": 0.62, "Ta": 0.01}, "threshold_shift_V": -0.194, "largest_force_left_eV_per_angstrom": 0.11, "dopants": {"Nb": {"effective_coordination_number": 4.74, "oxygen_bond_angstrom": 1.925, "share_of_its_oxygens_on_Si": 0.29, "share_of_its_oxygens_on_Hf": 0.57}, "Ta": {"effective_coordination_number": 4.93, "oxygen_bond_angstrom": 1.922, "share_of_its_oxygens_on_Si": 0.45, "share_of_its_oxygens_on_Hf": 0.27}}, "Si_O_Si_bridges": 42, "oxygens_on_one_Si": 12, "O_O_bonds": 0}, "structure_from_the_learned_potentials": {"cell_angstrom": [10.5, 10.5, 30.0], "elements": "O Si O O O O Si O O O Si O O O Si O O Si O Si O Si O O O Si O Si Si O Si Si O O O O Si O O O O O Si O O O O O Si Si Si Si O O O O O O O O Si O O Si Si Si O O Si O Si O O Hf O Hf Hf Hf Hf O Hf O Hf Hf O O Hf O Hf O Hf O Hf O O Hf O O O Hf O Hf O O O O O O O O O O Hf O O O O O O O O O O O Hf Hf Hf O Hf O O Hf O O O O Hf O Hf O Hf O O O Nb O O O O O O O O Nb Nb O Nb Nb Nb O O O O Ta O O Ta O O O O O", "tags": "0101000010011010010001010111010000100011110111101101010110111110100100111122112212211212121122221111122122211221212221111222122111121211122221211111111111111111111111111111", "positions_angstrom": [[2.121, 7.28, 5.353], [6.082, 8.67, 10.072], [10.264, 1.556, 8.088], [4.249, 0.319, 12.474], [2.691, 8.242, 7.843], [8.355, 8.876, 6.908], [4.831, 10.38, 6.237], [0.05, 10.174, 6.128], [6.612, 1.439, 12.435], [6.27, 8.581, 8.476], [0.687, 0.964, 6.865], [5.79, 10.45, 14.61], [1.15, 2.577, 10.208], [10.127, 7.461, 5.724], [0.878, 8.882, 15.234], [0.096, 8.623, 8.14], [5.405, 4.219, 6.503], [5.626, 4.69, 10.071], [1.073, 3.748, 7.693], [0.381, 2.865, 8.848], [3.674, 9.359, 5.659], [8.21, 3.163, 10.222], [3.021, 3.514, 5.83], [8.382, 6.134, 12.695], [0.8, 4.905, 5.37], [3.41, 4.882, 11.87], [4.166, 4.194, 10.601], [5.403, 0.949, 13.348], [0.868, 6.426, 5.937], [1.979, 4.17, 12.012], [1.425, 3.586, 6.118], [3.498, 0.993, 8.46], [4.831, 1.484, 5.763], [4.603, 10.494, 7.83], [6.559, 10.118, 10.637], [6.742, 6.724, 6.746], [9.913, 8.779, 6.678], [4.023, 2.496, 8.062], [3.305, 0.728, 10.032], [1.768, 7.383, 9.975], [8.065, 9.015, 14.389], [8.226, 3.769, 11.716], [6.857, 8.356, 6.99], [4.516, 8.276, 10.371], [3.262, 6.504, 11.82], [9.484, 3.641, 9.341], [6.116, 5.511, 11.384], [1.055, 6.288, 7.556], [3.031, 7.849, 10.928], [6.957, 6.682, 12.125], [1.317, 7.613, 8.446], [9.076, 10.23, 14.016], [0.813, 2.128, 5.715], [0.11, 9.692, 14.066], [2.126, 0.716, 7.607], [5.447, 6.084, 18.039], [1.922, 1.363, 12.24], [6.137, 9.443, 5.994], [6.749, 3.602, 9.641], [1.705, 9.961, 16.14], [2.931, 0.284, 11.552], [10.393, 3.024, 12.769], [2.575, 6.702, 17.509], [5.452, 5.758, 7.117], [7.577, 0.591, 11.44], [3.242, 7.932, 6.325], [4.287, 6.706, 6.51], [2.455, 9.228, 11.605], [4.372, 2.923, 6.519], [5.309, 5.519, 8.723], [1.187, 2.77, 11.837], [7.12, 7.73, 10.903], [4.044, 9.721, 21.064], [8.922, 7.22, 17.492], [2.545, 3.336, 22.626], [4.295, 4.75, 23.111], [5.761, 5.567, 20.023], [8.556, 3.939, 19.354], [4.295, 9.997, 23.125], [6.049, 5.862, 22.831], [7.298, 9.664, 18.867], [9.544, 3.332, 22.63], [0.795, 4.747, 23.111], [2.757, 8.196, 20.617], [3.018, 2.38, 15.83], [2.544, 0.61, 22.829], [9.787, 8.225, 20.533], [4.294, 8.623, 24.597], [9.701, 1.048, 20.391], [7.791, 3.375, 24.584], [4.199, 0.12, 19.306], [6.282, 3.751, 19.12], [9.546, 2.081, 24.213], [2.544, 8.584, 22.641], [4.291, 3.378, 24.582], [0.796, 9.996, 23.125], [0.545, 9.786, 20.862], [8.312, 9.921, 20.802], [0.798, 2.007, 21.035], [1.078, 5.884, 18.949], [9.837, 2.386, 18.823], [7.797, 4.748, 23.115], [0.794, 6.182, 24.642], [5.298, 5.295, 15.464], [4.295, 0.939, 24.642], [6.042, 3.338, 22.627], [6.042, 8.585, 22.642], [10.066, 5.038, 19.875], [7.512, 4.99, 20.94], [0.796, 0.938, 24.643], [0.798, 3.376, 24.582], [8.063, 2.274, 20.656], [2.545, 7.329, 24.221], [4.527, 4.373, 20.99], [7.8, 6.182, 24.645], [9.545, 0.605, 22.834], [6.047, 0.61, 22.831], [1.091, 7.04, 20.745], [8.924, 0.866, 15.185], [5.029, 2.207, 14.301], [9.174, 0.09, 18.427], [9.546, 5.86, 22.827], [9.543, 8.581, 22.64], [4.295, 6.183, 24.641], [6.03, 2.528, 20.664], [7.794, 9.995, 23.127], [6.045, 2.086, 24.212], [8.015, 5.472, 18.032], [2.458, 2.822, 20.495], [5.502, 3.084, 16.502], [4.146, 1.773, 20.609], [2.546, 2.086, 24.211], [4.144, 6.941, 20.037], [2.544, 5.862, 22.826], [10.469, 7.74, 18.673], [2.444, 1.386, 18.733], [6.966, 4.652, 16.472], [7.795, 0.936, 24.647], [9.546, 7.328, 24.221], [0.795, 8.623, 24.597], [6.047, 7.331, 24.222], [6.141, 0.749, 19.578], [7.79, 8.622, 24.598], [7.593, 8.663, 16.998], [9.1, 1.498, 17.078], [6.197, 7.338, 13.427], [0.108, 5.595, 17.106], [7.955, 4.014, 14.689], [8.733, 0.038, 12.448], [2.242, 4.345, 19.336], [7.05, 0.723, 17.083], [4.996, 8.063, 16.134], [1.876, 7.687, 14.732], [2.123, 1.181, 16.868], [1.104, 6.102, 15.556], [8.266, 1.545, 10.344], [5.56, 1.198, 16.149], [6.702, 8.005, 15.186], [4.246, 7.538, 17.826], [2.525, 4.876, 15.411], [7.674, 6.497, 15.716], [8.166, 3.094, 17.203], [8.076, 7.822, 19.403], [4.145, 3.949, 15.025], [0.001, 5.397, 14.254], [5.414, 8.977, 18.671], [9.061, 4.428, 13.286], [10.332, 7.893, 16.01], [2.929, 8.993, 18.792], [4.22, 0.435, 17.138], [0.432, 1.864, 16.568], [4.168, 4.432, 13.226]]}, "structure_after_r2SCAN": {"cell_angstrom": [10.5, 10.5, 30.0], "elements": "O Si O O O O Si O O O Si O O O Si O O Si O Si O Si O O O Si O Si Si O Si Si O O O O Si O O O O O Si O O O O O Si Si Si Si O O O O O O O O Si O O Si Si Si O O Si O Si O O Hf O Hf Hf Hf Hf O Hf O Hf Hf O O Hf O Hf O Hf O Hf O O Hf O O O Hf O Hf O O O O O O O O O O Hf O O O O O O O O O O O Hf Hf Hf O Hf O O Hf O O O O Hf O Hf O Hf O O O Nb O O O O O O O O Nb Nb O Nb Nb Nb O O O O Ta O O Ta O O O O O", "tags": "0101000010011010010001010111010000100011110111101101010110111110100100111122112212211212121122221111122122211221212221111222122111121211122221211111111111111111111111111111", "positions_angstrom": [[2.121, 7.28, 5.353], [6.113, 8.593, 10.067], [10.264, 1.556, 8.088], [4.345, 0.203, 12.407], [2.691, 8.242, 7.843], [8.355, 8.876, 6.908], [4.831, 10.38, 6.237], [0.05, 10.174, 6.128], [6.73, 1.355, 12.363], [6.27, 8.581, 8.476], [0.687, 0.964, 6.865], [5.95, 10.308, 14.487], [1.166, 2.51, 10.181], [10.127, 7.461, 5.724], [1.051, 8.758, 15.036], [0.096, 8.623, 8.14], [5.405, 4.219, 6.503], [5.64, 4.617, 10.017], [1.073, 3.748, 7.693], [0.381, 2.865, 8.848], [3.674, 9.359, 5.659], [8.214, 3.098, 10.156], [3.021, 3.514, 5.83], [8.464, 6.027, 12.566], [0.8, 4.905, 5.37], [3.446, 4.799, 11.8], [4.174, 4.118, 10.513], [5.526, 0.819, 13.251], [0.868, 6.426, 5.937], [2.003, 4.117, 11.962], [1.425, 3.586, 6.118], [3.498, 0.993, 8.46], [4.831, 1.484, 5.763], [4.603, 10.494, 7.83], [6.628, 10.016, 10.642], [6.742, 6.724, 6.746], [9.913, 8.779, 6.678], [4.023, 2.496, 8.062], [3.335, 0.693, 10.022], [1.787, 7.354, 9.964], [8.236, 8.882, 14.206], [8.234, 3.641, 11.666], [6.857, 8.356, 6.99], [4.549, 8.222, 10.377], [3.305, 6.421, 11.773], [9.497, 3.648, 9.33], [6.151, 5.4, 11.337], [1.055, 6.288, 7.556], [3.06, 7.789, 10.919], [7.031, 6.567, 12.032], [1.317, 7.613, 8.446], [9.23, 10.118, 13.86], [0.813, 2.128, 5.715], [0.265, 9.584, 13.891], [2.126, 0.716, 7.607], [5.618, 5.918, 17.857], [2.024, 1.323, 12.232], [6.137, 9.443, 5.994], [6.762, 3.542, 9.554], [1.921, 9.81, 15.928], [2.994, 0.219, 11.536], [10.436, 2.911, 12.715], [2.73, 6.547, 17.292], [5.452, 5.758, 7.117], [7.68, 0.516, 11.35], [3.242, 7.932, 6.325], [4.287, 6.706, 6.51], [2.491, 9.173, 11.594], [4.372, 2.923, 6.519], [5.309, 5.519, 8.723], [1.244, 2.697, 11.805], [7.173, 7.606, 10.802], [4.217, 9.524, 20.877], [9.087, 7.086, 17.318], [2.714, 3.14, 22.436], [4.464, 4.555, 22.922], [5.92, 5.405, 19.842], [8.716, 3.779, 19.171], [4.464, 9.802, 22.935], [6.218, 5.667, 22.641], [7.458, 9.513, 18.703], [9.713, 3.137, 22.44], [0.964, 4.552, 22.922], [2.904, 8.03, 20.429], [3.142, 2.273, 15.74], [2.714, 0.415, 22.639], [9.956, 8.046, 20.354], [4.463, 8.428, 24.407], [9.866, 0.89, 20.226], [7.96, 3.179, 24.394], [4.37, -0.048, 19.144], [6.444, 3.6, 18.924], [9.715, 1.886, 24.024], [2.713, 8.388, 22.452], [4.461, 3.183, 24.392], [0.965, 9.8, 22.935], [0.724, 9.595, 20.682], [8.477, 9.75, 20.628], [0.969, 1.828, 20.869], [1.234, 5.709, 18.761], [10.005, 2.234, 18.663], [7.966, 4.552, 22.925], [0.964, 5.986, 24.452], [5.402, 5.174, 15.326], [4.465, 0.744, 24.452], [6.211, 3.142, 22.438], [6.212, 8.39, 22.452], [10.219, 4.891, 19.684], [7.667, 4.805, 20.758], [0.965, 0.742, 24.454], [0.967, 3.181, 24.392], [8.217, 2.108, 20.472], [2.714, 7.133, 24.031], [4.695, 4.192, 20.795], [7.97, 5.986, 24.455], [9.714, 0.409, 22.644], [6.216, 0.415, 22.641], [1.262, 6.851, 20.555], [9.064, 0.744, 15.032], [5.137, 2.063, 14.206], [9.335, -0.059, 18.256], [9.716, 5.665, 22.637], [9.712, 8.386, 22.45], [4.464, 5.988, 24.451], [6.191, 2.37, 20.475], [7.963, 9.8, 22.937], [6.215, 1.89, 24.022], [8.181, 5.345, 17.886], [2.622, 2.633, 20.296], [5.626, 2.951, 16.38], [4.315, 1.593, 20.449], [2.715, 1.891, 24.021], [4.285, 6.764, 19.843], [2.713, 5.667, 22.636], [10.643, 7.588, 18.498], [2.59, 1.198, 18.589], [7.045, 4.548, 16.39], [7.965, 0.741, 24.457], [9.716, 7.133, 24.031], [0.964, 8.428, 24.407], [6.216, 7.136, 24.033], [6.301, 0.602, 19.382], [7.96, 8.427, 24.408], [7.764, 8.56, 16.822], [9.238, 1.366, 16.927], [6.284, 7.235, 13.328], [0.241, 5.476, 16.929], [8.016, 3.895, 14.597], [8.882, -0.014, 12.306], [2.39, 4.167, 19.148], [7.219, 0.616, 16.928], [5.144, 7.949, 15.994], [2.01, 7.547, 14.505], [2.279, 1.016, 16.716], [1.235, 5.989, 15.376], [8.283, 1.478, 10.213], [5.711, 1.073, 16.018], [6.858, 7.912, 15.049], [4.389, 7.382, 17.651], [2.626, 4.733, 15.235], [7.793, 6.38, 15.58], [8.32, 2.975, 17.047], [8.25, 7.671, 19.214], [4.259, 3.82, 14.898], [0.093, 5.304, 14.101], [5.586, 8.808, 18.504], [9.113, 4.326, 13.205], [10.513, 7.793, 15.853], [3.1, 8.818, 18.6], [4.372, 0.283, 16.977], [0.582, 1.671, 16.433], [4.258, 4.276, 13.094]]}, "run_times": ["melt and quench of 2 cells with the learned potential PET-MAD, 64 runs (172 atoms): 2,526 to 6,703 s each on 4 vCPUs (AMD EPYC, Intel Xeon).", "r²SCAN relaxation, 128 runs (172 atoms): 105 to 1,336 s each on 16 vCPUs (AMD EPYC, Intel Xeon).", "HSE06 single point, 4 runs (172 atoms): 536 to 884 s each on 16 vCPUs (AMD EPYC)."]}